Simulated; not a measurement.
{"formula": "Rb2PbUO6", "space_group": "Fm-3m", "property": "refractive index and optical absorption", "method": {"name": "r²SCAN with spin–orbit coupling, by independent particles, with the shift that would give HSE06's gap without the coupling, and without excitons, local fields or phonons", "program": "dft", "known_error": "In our tests it missed 15 measured gaps of compounds of Tl, Pb or Bi by 0.4 eV on average, mostly too low, and eight refractive indices were 4% too high."}, "notes": ["Each transition is smeared by 0.1 eV, which limits how well an onset is placed.", "The remaining notes are on the crystal's structure and ground state.", "Where empty 5f levels set the gap, that in r²SCAN can be far narrower than a hybrid functional's, and we haven't tested it against measurement.", "With spin–orbit coupling a gap in r²SCAN is usually too narrow, so it needn't be nearer the real one than the gap without."], "caution": "Some of these results are doubtful; see the notes after them.", "values": {"refractive_index_at_long_wavelengths": 2.24, "electronic_permittivity": 5.02, "refractive_index_at_589_nm": 2.41, "abbe_number": null, "onset_of_direct_absorption_at_1_per_μm_eV": 2.64, "onset_above_band_gap_eV": 0.05, "onset_of_direct_absorption_at_10_per_μm_eV": 2.87, "direct_absorption_at_589_nm_per_μm": 0, "efficiency_of_an_ideal_solar_cell_0.5_μm_thick_by_direct_absorption_percent": 9.9}, "structure": {"cell": {"a": 8.559}, "sites": [["Rb", "8c", 0.25, 0.25, 0.25], ["Pb", "4a", 0, 0, 0], ["U", "4b", 0.5, 0.5, 0.5], ["O", "24e", 0.2572, 0, 0]], "relaxed_in": "r²SCAN", "starting_structure": "a calculated one from the Alexandria database"}, "ground_state": {"method": "r²SCAN", "program": "dft", "energy_above_hull_meV_per_atom": 5, "magnetic_order": "none"}, "notes_on_the_results": {"notes": ["Every transition is moved up by 0.86 eV, which without the coupling would make the least direct gap 2.91 eV, as in HSE06. The coupling narrows r²SCAN's least direct gap by 0.32 eV, to 1.74 eV, which the shift makes 2.59 eV. It narrows r²SCAN's band gap by 0.32 eV, and the same change turns the 2.91 eV in HSE06 into 2.59 eV.", "Up to 10 eV, the mean ε₂, smoothed by 0.1 eV, has peaks of 3.0 at 3.3 eV, 4.2 at 4.4 eV, 6.5 at 5.4 eV and 6.6 at 6.3 eV.", "The index rises by 0.2340 from 656 to 486 nm, for an Abbe number of 6.0, which doesn't count, since the crystal absorbs at or near those wavelengths.", "Sunlight (AM1.5G) offers 5.1 mA/cm² above the band gap of 2.59 eV, of which a film 500 nm thick on a mirror, with no reflection at its front, absorbs 4.7. With only the radiative loss of a perfect absorber with that gap, a film's efficiency would be 9.9%.", "Without the coupling, by the same functional and shift, absorption would reach 1 per μm at 2.91 eV, which is at its band gap of 2.91 eV; the index at 589 nm would be 2.37; the Abbe number would be 9.2; a film's efficiency would be 5.5%.", "With an empty 5f shell, the real absorption can begin far under HSE06's gap. UO₃'s begins about 1 eV under it (Wei et al., Chem. Sci. 16, 6744, 2025), and uranyl salts absorb from 2.5 eV (Skrodzki et al., Sci. Rep. 8, 11629, 2018), though our HSE06 gives UO₂F₂ a gap of 5.0 eV. r²SCAN misplaces the f levels of uranium, so the transitions from or to them are unreliable."]}, "run_times": {"this_property": ["HSE06 single point with band energies (10 atoms, 4×4×4 k-mesh, bands at 1 k-point): 34 s on 16 vCPUs (Intel Xeon).", "r²SCAN+SOC single point with band energies (10 atoms, 4×4×4 k-mesh, with a search for the band edges over many further k-points): 7 s on 16 vCPUs (Intel Xeon).", "r²SCAN+SOC single point with independent-particle optics (10 atoms, 5×5×5 k-mesh, 30×30×30 k-mesh for the optics, 90 empty bands): 38 min on 16 vCPUs (Intel Xeon).", "r²SCAN single point with independent-particle optics (10 atoms, 5×5×5 k-mesh, 30×30×30 k-mesh for the optics, 86 bands): 2.0 min on 16 vCPUs (Intel Xeon).", "r²SCAN single point with independent-particle optics (10 atoms, 5×5×5 k-mesh, 86 bands, k·p interpolation between the k-points): 34 s on 4 vCPUs (Intel Xeon).", "Together these used 11 vCPU-hours."]}}